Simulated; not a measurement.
{"material": "amorphous Ti₆₀Zr₂₈Mg₁₂ oxide", "family": "amorphous high-κ oxides", "design": {"base": "Ti", "second": "Mg", "second_percent": 12, "third": "Zr", "third_percent": 28, "fourth": null, "fourth_percent": 0, "nitrogen": 0}, "nominal_atomic_percent": {"Mg": 4.17, "O": 65.28, "Ti": 20.83, "Zr": 9.72}, "method": "One cell of this glass, which learned potentials quenched from the melt and DFT then relaxed. One cell's values scatter about the glass's. Springs kept the hot anions from pairing. So fast a quench leaves more disorder than a real glass has, and the composition may really crystallise or unmix. VASP then calculated the cells in r²SCAN+rVV10 at one k-point, without spin. A cell counts as relaxed if no force is over 0.15 eV/Å. A learned potential proposes how the ions follow a strain or a field, and directions in which it slides are pinned. That can leave one cell's modulus a fifth too high. The moduli are Voigt's averages, an upper bound. Neighbours are counted within 1.32 times the cation's usual distance to its three nearest anions, and their means are over the cations. The mean bond length averages each kind of bond's median. The formation energy is from the elements' crystals and molecules, whose runs had their own cutoff and k-meshes, with no correction. The electrons' responses are plain r²SCAN's. The spectrum is of independent electrons on a finer mesh, with the empty bands raised by HSE06's shift. Tauc's line is fitted where α is 30,000 to 200,000 per cm, and no gap is given where it ends well below the cells' lowest transitions. The index is at 633 nm, from ε∞ in a finite field, with that spectrum's dispersion.", "check_against_measurements": {"summary": "Against measurements on dense films and bulk glasses of oxides and oxynitrides, this method's mean error, and its root-mean-square error in a change, were: density 1% low and 5% (45 cases); Young's modulus 18% low and 21% (29 cases); index 1% high and 3% (34 cases); dielectric constant κ 3% low and 37% (76 cases); Tauc gap 13% low and 23% (31 cases, and 1 with no value). Over amorphous materials of all sorts, they were 1% high and 2% for 50 bond lengths, and 1% high and 13% for 53 coordination numbers. No formation energy or thermal conductivity was compared.", "properties": {"density": {"bar": "met", "least_change_taken_as_resolved": "12%"}, "Young's modulus": {"bar": "missed, with an error in a change of 21% (23% among films), against a bar of 11% and 64% for predicting no change", "least_change_taken_as_resolved": "26%"}, "refractive index": {"bar": "missed, with an error in a change of 4.1% among films, against a bar of 3.5% and 19% for predicting no change", "least_change_taken_as_resolved": "7%"}, "dielectric constant κ": {"bar": "missed, with an error in a change of 37% (45% among films), against a bar of 15% and 90% for predicting no change", "least_change_taken_as_resolved": "57%"}, "Tauc gap": {"bar": "missed, with an error in a change of 23%, against a bar of 9% and 39% for predicting no change", "least_change_taken_as_resolved": "26%"}, "mean bond length": {"bar": "missed, with an error in a change of 2.7% among films, against a bar of 2% and 22% for predicting no change", "least_change_taken_as_resolved": "4%"}, "mean coordination number": {"bar": "missed, with an error in a change of 13% (15% among films), against a bar of 10% and 69% for predicting no change", "least_change_taken_as_resolved": "17%"}}}, "atoms_in_the_cell": {"Mg": 4, "O": 66, "Ti": 21, "Zr": 10}, "density_g_per_cm3": 4.48, "youngs_modulus_gpa": 116.359, "mean_coordination": 6.057, "mean_bond_length_angstrom": 2.019, "formation_energy_ev_per_atom": -3.394, "static_dielectric_constant": 27.898, "refractive_index": 2.322, "tauc_gap_ev": 4.256, "bulk_modulus_gpa": 90.529, "shear_modulus_gpa": 45.248, "electronic_dielectric_constant": 5.12, "hse06_gap_between_levels_at_gamma_ev": 4.203, "failures": [], "structure_from_the_learned_potential": {"cubic_cell_side_angstrom": 10.446, "positions_angstrom": {"Mg": [[9.772, 1.056, 2.979], [8.433, 2.427, 5.35], [6.141, 2.339, 3.266], [3.678, 9.02, 6.302]], "O": [[7.381, 0.415, 8.985], [0.009, 4.578, 6.192], [9.437, 5.545, 3.051], [8.08, 9.218, 6.765], [3.397, 7.133, 0.036], [9.976, 7.278, 7.036], [7.813, 6.268, 9.519], [9.913, 2.921, 3.866], [6.685, 1.323, 4.962], [5.847, 1.194, 1.662], [8.129, 7.502, 1.874], [2.125, 3.199, 3.35], [3.307, 2.425, 7.485], [7.443, 9.698, 1.004], [2.079, 8.417, 5.256], [7.058, 4.55, 1.579], [9.881, 7.929, 3.995], [4.66, 9.724, 10.132], [7.118, 3.479, 6.596], [5.202, 4.17, 3.659], [1.954, 7.696, 2.784], [0.085, 7.307, 0.891], [3.943, 6.465, 2.967], [1.632, 5.217, 1.264], [4.152, 7.935, 8.11], [1.66, 7.334, 8.774], [4.331, 7.175, 5.412], [8.704, 3.756, 8.745], [1.055, 0.277, 3.695], [0.916, 2.074, 0.903], [0.652, 1.876, 8.261], [3.058, 10.151, 8.02], [2.863, 1.07, 2.116], [6.584, 6.267, 3.554], [10.073, 9.984, 1.548], [8.02, 6.392, 5.618], [5.908, 4.68, 9.388], [8.68, 1.495, 7.098], [4.614, 4.446, 6.2], [3.662, 5.387, 8.698], [7.569, 3.722, 4.068], [9.128, 8.714, 9.303], [4.739, 9.219, 2.391], [4.336, 1.886, 4.095], [9.006, 0.231, 4.622], [0.5, 10.213, 6.847], [0.522, 5.163, 8.932], [8.268, 1.983, 2.082], [5.602, 7.15, 1.103], [9.3, 1.396, 10.021], [6.581, 8.285, 8.844], [4.308, 4.352, 1.017], [1.408, 5.549, 4.016], [1.499, 2.309, 5.57], [7.118, 8.801, 3.93], [3.845, 1.867, 0.008], [6.094, 6.298, 7.282], [5.588, 1.868, 8.018], [9.36, 4.105, 0.739], [2.584, 9.331, 0.852], [6.905, 2.632, 10.099], [5.456, 10.064, 6.367], [2.248, 3.727, 9.829], [1.004, 10.057, 9.613], [3.091, 0.47, 5.644], [2.306, 6.028, 6.34]], "Ti": [[5.368, 5.289, 2.335], [3.63, 7.857, 1.768], [7.705, 4.571, 10.16], [2.674, 8.781, 9.306], [7.487, 2.439, 8.107], [0.662, 6.371, 2.359], [2.106, 5.742, 9.856], [0.804, 3.818, 4.728], [2.689, 6.856, 4.48], [2.518, 1.469, 4.048], [1.206, 0.177, 0.868], [9.2, 8.521, 0.669], [8.346, 6.935, 3.87], [7.387, 10.04, 5.25], [0.661, 5.965, 7.24], [4.138, 6.04, 6.881], [6.594, 8.517, 2.093], [7.628, 1.197, 0.481], [8.602, 3.893, 2.5], [1.962, 1.191, 7.201], [4.364, 0.376, 1.159]], "Zr": [[0.098, 3.18, 9.719], [4.818, 1.613, 6.033], [2.708, 3.155, 1.393], [5.409, 6.708, 9.45], [6.432, 4.988, 5.325], [8.003, 7.314, 7.646], [4.342, 3.304, 9.135], [0.321, 9.402, 5.013], [5.662, 9.982, 8.441], [9.566, 0.086, 8.372]]}}, "structure_relaxed_by_dft": {"cubic_cell_side_angstrom": 10.441, "positions_angstrom": {"Mg": [[9.768, 1.047, 2.968], [8.429, 2.421, 5.333], [6.123, 2.361, 3.267], [3.692, 9.004, 6.297]], "O": [[7.355, 0.41, 9.001], [0.01, 4.583, 6.186], [9.439, 5.532, 3.051], [8.114, 9.226, 6.769], [3.395, 7.132, 0.036], [9.987, 7.274, 7.02], [7.833, 6.267, 9.515], [9.902, 2.908, 3.86], [6.679, 1.333, 4.953], [5.836, 1.214, 1.662], [8.148, 7.493, 1.87], [2.094, 3.194, 3.337], [3.285, 2.414, 7.501], [7.426, 9.685, 1.021], [2.093, 8.414, 5.254], [7.05, 4.538, 1.583], [9.908, 7.907, 3.95], [4.631, 9.704, 10.126], [7.134, 3.493, 6.588], [5.188, 4.207, 3.692], [1.958, 7.707, 2.787], [0.114, 7.296, 0.87], [3.938, 6.469, 2.959], [1.634, 5.222, 1.269], [4.135, 7.932, 8.088], [1.654, 7.339, 8.78], [4.35, 7.125, 5.411], [8.7, 3.753, 8.744], [1.056, 0.275, 3.689], [0.918, 2.062, 0.899], [0.638, 1.869, 8.254], [3.071, 10.149, 8.006], [2.877, 1.072, 2.127], [6.596, 6.287, 3.538], [10.056, 9.972, 1.535], [8.025, 6.386, 5.622], [5.91, 4.701, 9.389], [8.649, 1.473, 7.079], [4.639, 4.385, 6.275], [3.654, 5.385, 8.709], [7.556, 3.724, 4.061], [9.119, 8.696, 9.289], [4.742, 9.223, 2.384], [4.323, 1.931, 4.099], [9.011, 0.235, 4.618], [0.499, 10.201, 6.837], [0.524, 5.158, 8.925], [8.271, 1.978, 2.068], [5.602, 7.152, 1.111], [9.283, 1.393, 10.01], [6.563, 8.288, 8.836], [4.314, 4.348, 1.037], [1.417, 5.552, 4.016], [1.492, 2.309, 5.569], [7.14, 8.8, 3.945], [3.845, 1.866, 10.439], [6.097, 6.303, 7.281], [5.584, 1.871, 8.003], [9.359, 4.105, 0.742], [2.561, 9.329, 0.86], [6.887, 2.633, 10.079], [5.464, 10.062, 6.362], [2.249, 3.731, 9.831], [1.006, 10.049, 9.59], [3.096, 0.475, 5.639], [2.32, 6.014, 6.336]], "Ti": [[5.364, 5.298, 2.339], [3.616, 7.87, 1.764], [7.691, 4.578, 10.16], [2.663, 8.78, 9.3], [7.484, 2.447, 8.091], [0.655, 6.388, 2.373], [2.094, 5.742, 9.873], [0.802, 3.811, 4.72], [2.7, 6.849, 4.479], [2.513, 1.469, 4.047], [1.19, 0.174, 0.85], [9.207, 8.495, 0.658], [8.359, 6.914, 3.879], [7.389, 10.05, 5.265], [0.673, 5.959, 7.234], [4.141, 6.008, 6.898], [6.601, 8.497, 2.11], [7.606, 1.183, 0.459], [8.604, 3.867, 2.492], [1.956, 1.176, 7.202], [4.355, 0.388, 1.156]], "Zr": [[0.09, 3.178, 9.705], [4.806, 1.634, 6.028], [2.703, 3.156, 1.392], [5.397, 6.722, 9.452], [6.429, 4.998, 5.336], [8.003, 7.319, 7.649], [4.34, 3.311, 9.12], [0.321, 9.385, 5.005], [5.629, 9.983, 8.434], [9.552, 0.074, 8.353]]}}, "run_times": ["melt and quench on the learned potential PET-MAD-S 1.6, 6 runs (100 to 101 atoms): 7,414 to 9,307 s each on 4 vCPUs (AMD EPYC).", "r²SCAN+rVV10 relaxation in VASP, 6 runs (100 to 101 atoms): 390 to 3,364 s each on 16 vCPUs (AMD EPYC, Intel Xeon).", "r²SCAN response to a field in VASP, 4 runs (100 to 101 atoms): 2,305 to 2,585 s each on 16 vCPUs (AMD EPYC).", "r²SCAN+rVV10 force constants in VASP, 4 runs (100 to 101 atoms): 858 to 982 s each on 16 vCPUs (AMD EPYC).", "r²SCAN+rVV10 elastic constants in VASP, 6 runs (100 to 101 atoms): 927 to 2,289 s each on 16 vCPUs (AMD EPYC, Intel Xeon).", "HSE06 levels in VASP, 4 runs (100 to 101 atoms): 302 to 432 s each on 16 vCPUs (AMD EPYC).", "r²SCAN optical spectrum in VASP, 4 runs (100 to 101 atoms): 631 to 1,123 s each on 16 vCPUs (AMD EPYC, Intel Xeon)."]}